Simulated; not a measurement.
{"formula": "Mn2ZnN", "space_group": "Cmcm", "property": "electric field gradients and quadrupole couplings", "method": {"name": "r²SCAN", "program": "dft", "known_error": "In our tests on 74 crystals, none a known magnet or with a U, 83 quadrupole couplings lay typically 10% from the measured ones, but small ones can be far off, and in four salts with nearly degenerate d orbitals Fe's Mössbauer splittings were mostly 1.6 to 3 times too large."}, "notes": ["The gradients are for atoms at rest. Vzz is the tensor's principal value of largest size. A coupling is the size of eQVzz/h, for the isotope's tabulated quadrupole moment Q (Stone, IAEA, INDC(NDS)-0833, 2021). A site's number counts its element's sites in the structure's order.", "The gradients are those of the magnetic state, whose order, uneven filling of the orbitals or slight distortion can give a site a gradient or an asymmetry that the structure's symmetry forbids. Where it makes a site's atoms differ, the largest is given. An NQR line leaves out the hyperfine field of that order, which would split it.", "The remaining notes are on the crystal's structure and ground state.", "r²SCAN can give a metal moments that are too large, or that the real one lacks, and can choose the wrong order.", "r²SCAN's large moments on Mn made several metals' volumes over 5% too large in our tests."], "caution": "Some of these results are doubtful; see the notes after them.", "values": {"sites": {"Mn1": {"Vzz_1e21_V_per_m2": 3.5, "asymmetry": 0.86, "Vzz_axis": "along c", "isotope": "55Mn", "quadrupole_coupling_size_MHz": 27.9, "highest_NQR_line_MHz": 7.56}, "Mn2": {"Vzz_1e21_V_per_m2": 2.36, "asymmetry": 0.02, "Vzz_axis": "at 32° to its shortest bond (to N)", "isotope": "55Mn", "quadrupole_coupling_size_MHz": 18.8, "highest_NQR_line_MHz": 5.64}, "Zn": {"Vzz_1e21_V_per_m2": 4.89, "asymmetry": 0.22, "isotope": "67Zn", "quadrupole_coupling_size_MHz": 14.4, "highest_NQR_line_MHz": 4.29}, "N": {"Vzz_1e21_V_per_m2": -0.74, "asymmetry": 0.38, "isotope": "14N", "quadrupole_coupling_size_MHz": 0.366, "highest_NQR_line_MHz": 0.309}}}, "structure": {"cell": {"a": 2.85, "b": 15.996, "c": 4.122}, "sites": [["Mn", "4c", 0, 0.1125, 0.25], ["Mn", "4c", 0, 0.2929, 0.25], ["Zn", "4c", 0, 0.4591, 0.25], ["N", "4c", 0, 0.7009, 0.25]], "relaxed_in": "r²SCAN", "starting_structure": "a calculated one, made by putting other elements into a structure from the Materials Project or the Crystallography Open Database and relaxing it with the learned potential PET-OMat"}, "ground_state": {"method": "r²SCAN", "program": "dft", "energy_above_hull_meV_per_atom": 16, "magnetic_order": "antiferromagnetic"}, "notes_on_the_results": {"notes": ["By Löwdin's projections, Mn1's d orbitals hold 5.67 electrons, and dxy + dx²−y² − (dxz + dyz)/2 − dz² is −0.09, with z along the axis of Vzz; Mn2's d orbitals hold 5.56 electrons, and dxy + dx²−y² − (dxz + dyz)/2 − dz² is +0.04, with z along the axis of Vzz. These counts move charge from anions to cations, so they compare only between sites with like neighbours, and to about 0.03 electron. A positive imbalance makes Vzz more positive, but uneven p orbitals, which aren't counted, often outweigh it.", "At Zn and N, a coarser mesh of k-points may change the gradient by up to a quarter, or by 0.04 × 10²¹ V/m² where it is small.", "Where the asymmetry is near 1, Vzz's sign and axis say little.", "The remaining notes are on the crystal's structure and ground state.", "In its magnetic order, a distortion strains the crystal by up to 1.3% and shifts atoms by up to 0.07 Å, which is averaged out in the structure that is given."]}, "run_times": {"this_property": ["r²SCAN single point with electric field gradients, 2 runs (16 atoms, spin-polarised): 71 s (486 k-points) and 3.3 min (968 k-points) on 16 vCPUs (Intel Xeon).", "r²SCAN single point (16 atoms, 486 k-points, spin-polarised): 45 s on 16 vCPUs (AMD EPYC).", "Together these used 83 vCPU-minutes."]}}